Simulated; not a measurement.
{"formula": "CsAm2Cl8", "space_group": "C2/m", "property": "band gap", "method": {"name": "HSE06, without phonons or spin–orbit coupling", "program": "dft"}, "notes": ["HSE06 exaggerates a metal's splitting of the spins, and can make a half-metal of one that really has no such gap, or no moments.", "The calculation keeps the crystal's symmetry, so it could miss a gap that needs orbitals or charges to order, or atoms to pair.", "The remaining notes are on the crystal's structure and ground state.", "Nearly all the compounds of Am from which the hull is built are copies of like elements' compounds, so a missing competing phase is likelier than usual.", "A partly filled 5f shell has several states in r²SCAN, and a calculation can end in one that is up to 0.1 eV per atom above the lowest, with another gap and another ranking of the magnetic orders. In our tests against measurement, r²SCAN bound trivalent americium too weakly, by about 0.8 eV for each Am atom, and tetravalent by 0.4. So it can make americium divalent where it really isn't.", "r²SCAN+rVV10 can give a metal moments that are too large, or that the real one lacks, and can choose the wrong order."], "caution": "Some of these results are doubtful; see the notes after them.", "structure": {"cell": {"a": 8.479, "b": 12.936, "c": 5.379, "beta": 99.24}, "sites": [["Cs", "2a", 0, 0, 0], ["Am", "4h", 0, 0.323, 0.5], ["Cl", "4g", 0, 0.2666, 0], ["Cl", "4i", 0.4063, 0, 0.2226], ["Cl", "8j", 0.1912, 0.1391, 0.5689]], "relaxed_in": "r²SCAN+rVV10", "starting_structure": "a guess, made by putting other elements into another crystal's structure, with its cell estimated from like compounds, by learned potentials and a fit to DFT's volumes"}, "values": {"band_gap_eV": 0.0, "gap_of_one_spin_eV": 5.71}, "ground_state": {"method": "r²SCAN+rVV10", "program": "dft", "energy_above_hull_meV_per_atom": 16, "band_gap_eV": 0.0, "band_gap_with_spin_orbit_eV": 0.0, "magnetic_order": "ferromagnetic"}, "notes_on_the_results": {"notes": ["It is a half-metal in HSE06: the minority spin has a gap of 5.71 eV, with the Fermi level about 0.5 eV above the gap's lower edge.", "In r²SCAN+rVV10 it is a half-metal too.", "The remaining notes are on the crystal's structure and ground state.", "The ground state's moments on americium are the spins alone, without the orbital moments that spin–orbit coupling brings. The real moments on americium, and their order, may be quite different, or they may vanish.", "r²SCAN puts the filled 5f levels of americium too high and the empty ones too low, which can close a gap, and then makes its magnetic order unreliable. Such salts are usually insulators, so the real crystal may well have a gap.", "Spin–orbit coupling takes the ground state's density of states at the Fermi level from 0.63 to 0.83 per eV per atom. So large a change may come from a sharp peak, and is then unreliable."], "on_the_method": {"known_error": "In our tests HSE06 and r²SCAN disagreed on which magnets are half-metals, as on Co₂MnSi and Co₂FeSi, and we have no test of one spin's gap against measurement."}}, "run_times": {"this_property": ["HSE06 single point with band energies (11 atoms, 75 k-points, bands at 14 k-points, spin-polarised): 14 min on 16 vCPUs (Intel Xeon).", "HSE06 single point with band energies (11 atoms, 75 k-points, bands at 14 k-points, spin-polarised): 7.0 min on 32 vCPUs (Intel Xeon).", "PBEsol+U single point, 3 runs (11 atoms, 12 k-points, spin-polarised): 12 to 24 s each on 4 vCPUs (Intel Xeon), summing to 49 s.", "PBEsol+U search for the lowest filling of the orbitals (11 atoms, 12 k-points, spin-polarised, light settings): 77 s on 4 vCPUs (Intel Xeon).", "Together these used 7.6 vCPU-hours."]}}